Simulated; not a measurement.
{"formula": "Sr2SeO5", "space_group": "I4mm", "property": "phonon spectrum", "method": {"name": "harmonic phonons by finite displacements in r²SCAN", "program": "Our DFT code for the forces and phonopy 4.13 for the interpolation, with our own scripts for the force constants and sums", "known_error": "In our tests of r²SCAN, 11 of 136 crystals with a measured structure had an imaginary mode, and in 7 crystals whose lowest mode was at 20i to 73i cm⁻¹, VASP's lay within 9 cm⁻¹ of it."}, "notes": ["The LO–TO splitting is from Born charges and ε∞ found by perturbation theory in our DFT code with r²SCAN.", "The optical frequencies at Γ are without the shift of the longitudinal modes.", "The zone's boundary is listed only where a wave doubles the cell.", "A negative frequency is an imaginary one.", "Wavevectors q are in the reciprocal axes of the conventional cell.", "The remaining notes are on the crystal's structure and ground state.", "The gap in r²SCAN is typically 20 to 30% too narrow, by our tests."], "caution": "Some of these results are doubtful; see the notes after them.", "values": {"has_imaginary_modes": true, "most_imaginary_frequency_cm-1": -34, "most_imaginary_at": "q = (2/5, 0, 0)", "highest_frequency_cm-1": 881, "optical_frequencies_at_gamma_cm-1": [39, 63, 63, 129, 129, 147, 161, 164, 166, 166, 394, 394, 421, 493, 493, 572, 576, 664, 664, 690, 857], "highest_longitudinal_frequency_at_gamma_cm-1": 881, "frequencies_at_zone_boundary_cm-1": {"q = (1/2, 0, 1/2)": [7, 62, 74, 98, 116, 130, 141, 147, 158, 163, 174, 186, 196, 385, 407, 432, 496, 541, 578, 593, 656, 678, 705, 869], "q = (1/2, 1/2, 0)": [62, 72, 77, 88, 102, 109, 129, 151, 160, 175, 186, 210, 214, 377, 419, 429, 504, 556, 567, 614, 664, 686, 694, 864], "q = (0, 0, 1)": [71, 71, 92, 110, 110, 129, 129, 145, 154, 180, 180, 184, 216, 382, 382, 468, 508, 508, 572, 594, 668, 668, 705, 880]}, "dispersion_cm-1": {"(ζ, 0, 0)": {"ζ = 0": [0, 0, 0, 39, 63, 90, 129, 129, 147, 161, 164, 166, 218, 394, 394, 421, 493, 559, 572, 576, 664, 690, 715, 857], "ζ = 1/4*": [-53, 45, 78, 79, 88, 97, 124, 126, 150, 164, 171, 182, 209, 392, 396, 425, 493, 553, 577, 585, 660, 691, 712, 860], "ζ = 1/3*": [-53, 59, 88, 96, 97, 99, 124, 125, 153, 166, 176, 189, 203, 391, 396, 429, 493, 549, 579, 590, 658, 691, 710, 861], "ζ = 1/2*": [-32, 79, 91, 96, 112, 121, 126, 133, 161, 165, 183, 198, 199, 387, 394, 441, 496, 539, 584, 595, 657, 688, 706, 867], "ζ = 3/4*": [66, 83, 88, 92, 123, 124, 132, 145, 149, 179, 182, 194, 210, 383, 386, 460, 504, 519, 582, 591, 664, 676, 705, 876], "ζ = 1": [71, 71, 92, 110, 110, 129, 129, 145, 154, 180, 180, 184, 216, 382, 382, 468, 508, 508, 572, 594, 668, 668, 705, 880]}, "(ζ, ζ, 0)": {"ζ = 0": [0, 0, 0, 39, 63, 90, 129, 129, 147, 161, 164, 166, 218, 394, 394, 421, 493, 559, 572, 576, 664, 690, 715, 857], "ζ = 1/12*": [-30, 21, 22, 64, 67, 93, 126, 129, 148, 161, 164, 170, 218, 393, 396, 421, 494, 559, 571, 579, 664, 690, 713, 858], "ζ = 1/8*": [-29, 31, 33, 66, 82, 97, 124, 129, 149, 161, 165, 174, 217, 391, 398, 422, 494, 559, 571, 582, 664, 690, 710, 858], "ζ = 1/4*": [37, 57, 62, 68, 103, 114, 115, 140, 155, 160, 168, 191, 216, 385, 407, 425, 498, 558, 569, 596, 664, 691, 701, 861], "ζ = 3/8*": [66, 66, 70, 82, 104, 109, 125, 150, 160, 173, 174, 205, 215, 379, 415, 428, 502, 556, 567, 609, 664, 689, 695, 863], "ζ = 1/2": [62, 72, 77, 88, 102, 109, 129, 151, 160, 175, 186, 210, 214, 377, 419, 429, 504, 556, 567, 614, 664, 686, 694, 864]}, "(0, 0, ζ)": {"ζ = 0": [0, 0, 0, 39, 63, 63, 129, 129, 161, 164, 166, 166, 223, 394, 394, 469, 493, 493, 572, 576, 664, 664, 705, 881], "ζ = 1/4*": [28, 28, 57, 65, 79, 79, 130, 130, 153, 163, 163, 166, 221, 391, 391, 470, 495, 495, 575, 575, 664, 664, 704, 880], "ζ = 1/2*": [49, 49, 104, 104, 105, 107, 131, 131, 131, 163, 163, 173, 216, 385, 385, 472, 501, 501, 572, 582, 665, 665, 703, 878], "ζ = 3/4*": [65, 65, 105, 111, 111, 130, 130, 134, 143, 173, 173, 181, 215, 382, 382, 470, 506, 506, 571, 591, 667, 667, 704, 879], "ζ = 1": [71, 71, 92, 110, 110, 129, 129, 145, 154, 180, 180, 184, 216, 382, 382, 468, 508, 508, 572, 594, 668, 668, 705, 880]}}, "density_of_states": {"bin_width_cm-1": 50, "percent_of_modes": [2, 14, 17, 16, 4, 0, 0, 7, 5, 2, 6, 8, 1, 9, 3, 0, 0, 4], "percent_imaginary": 0.9}, "mean_frequency_cm-1": null, "zero_point_energy_meV_per_atom": null, "vibrational_entropy_J_per_K_mol_atoms": null, "isochoric_heat_capacity_J_per_K_mol_atoms": null}, "structure": {"cell": {"a": 5.742, "c": 7.209}, "sites": [["Sr", "4b", 0, 0.5, 0], ["Se", "2a", 0, 0, 0.2314], ["O", "2a", 0, 0, 0.0017], ["O", "8c", 0.2128, 0.2128, 0.2826]], "relaxed_in": "r²SCAN", "starting_structure": "a calculated one from the Alexandria database"}, "ground_state": {"method": "r²SCAN", "program": "our DFT code", "energy_above_hull_meV_per_atom": 89, "magnetic_order": "none"}, "notes_on_the_results": {"notes": ["The force constants are from frozen waves at 4 distinct wavevectors, on a superlattice that is at least 10 Å across. One more wave was calculated, where the interpolation was imaginary.", "There are imaginary modes at 1 of the 5 wavevectors that were calculated. The lowest calculated mode is 34i cm⁻¹ at q = (2/5, 0, 0). It has 52% of its kinetic energy on Sr and 42% on O. O moves furthest. So the crystal would distort at 0 K, unless zero-point motion prevents it. Heat can make such a structure stable, which harmonic phonons can't show. The interpolation between the waves goes down to 53i cm⁻¹, which may be its own error.", "At q = (2/5, 0, 0) it gave 48i, and a frozen wave 34i.", "The sums over the modes don't count as values, since they need every mode to be real. With every imaginary mode, which is 0.9% of all, taken as a real one of the same size, the sums over the zone give a mean frequency of 334 cm⁻¹, a zero-point energy of 62.2 meV per atom, and at 298 K an entropy of 24.7 and a heat capacity of 19.3 J/(K·mol of atoms). The lowest gap in the spectrum runs from 223 to 377 cm⁻¹.", "The dispersion's lines are in the reciprocal axes of the conventional cell, and run from Γ up to the wave that doubles the primitive cell. A point with * is interpolated, which is least sure for the lowest branches, and can make a real mode imaginary. At ζ = 0 the longitudinal modes have their shift for that direction. A mode with * that lies below the lowest calculated one may be the interpolation's own error. Here the interpolation may well make the lowest modes too soft."]}, "run_times": {"this_property": ["Our DFT code, r²SCAN single point, 39 runs: from 11 s (8 atoms, 5×5×5 k-mesh) to 38 s (16 atoms, 64 k-points) on 4 vCPUs (Intel Xeon), summing to 19 min.", "Our DFT code, r²SCAN single point, 7 runs (40 atoms, 25 k-points): 10 to 30 s each on 16 vCPUs, summing to 2.6 min.", "Our DFT code, r²SCAN DFPT permittivity and Born charges with their ground state (8 atoms, 5×5×5 k-mesh, further k-points of its own for the field's response): 25 s on 4 vCPUs (Intel Xeon).", "phonopy, phonon spectrum and thermal properties from given force constants (8 atoms): 3 s on 4 vCPUs (AMD EPYC).", "phonopy, phonon density of states from given force constants (8 atoms): 2 s on 4 vCPUs (AMD EPYC).", "phonopy, phonon dispersion from given force constants (8 atoms): 2 s on 4 vCPUs (AMD EPYC).", "Together these used 2.0 vCPU-hours."]}}